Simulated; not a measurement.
{"formula": "ZnInGaO4", "crystal": "ordered InGaZnO4", "space_group": "R3m", "property": "how much a point defect lowers the lattice thermal conductivity", "of": {"defect": "a vacancy on O's site", "site": "3a (0, 0, 0.507)", "charge": 2, "unpaired_electrons": 0, "masses_amu": {"O": 16.0}, "1e20_per_cm3_as_percent_of_the_atoms": 0.12}, "series": ["Defects on O's site in ordered InGaZnO4, at a charge of +2, as scatterers of heat", "A vacancy on O's site in ordered InGaZnO4, at 3a (0, 0, 0.507), at each charge, as a scatterer of heat", "A vacancy on O's site in different crystals, at a charge of +2, as a scatterer of heat"], "method": {"programs": "VASP 6.6.1 for the forces, phono3py 4.13 for three-phonon scattering and the Boltzmann equation, FourPhonon 1.3 for four-phonon scattering, and our own scripts for the sum over the three lowest branches, isotope scattering (by Tamura's formula), relaxations, force constants and T-matrix", "steps": ["The defect was relaxed in r²SCAN from only 3 starting structures, which ended within 0.01 eV of each other, and the lowest was kept, so a lower structure may have been missed. Its charge and spin were chosen to give a closed shell, and we haven't checked that this charge is the stable one at any Fermi level.", "It was relaxed in r²SCAN in supercells of 63 and 175 sites, and from r²SCAN's structure in HSE06 and in PBEsol in 63, each at that method's own lattice constants, in a uniform background charge. Its distances and stretching constants are given for the large supercell in r²SCAN, and for the small one in the other two.", "In each of those, force constants were calculated for the first neighbours of the vacant site, and for any far-moved or spin-bearing atoms and their neighbours, by moves of ±0.02 Å, with symmetry used for equivalent atoms. In r²SCAN's small supercell that was done for the nearest 17 atoms, out to about the second neighbours, and every method takes the outer ones' part from there. HSE06 and PBEsol take the change from the small supercell to the large one from r²SCAN. Further out, to about 9 Å, the change in the force constants comes from the defect's strain and the pure crystal's third-order constants.", "Each phonon's rate of scattering is the T-matrix's, which holds to all orders for one defect in an endless crystal (after Mingo and others, 2010). It's averaged over the defect's orientations, multiplied by the concentration, and added to the phonon's other rates. A rate that is given for a frequency is a weighted mean over the phonons within about 12% of it, each scaled to it as the fourth power (or within about 20% and as the square, for the pure crystal's). So near a sharp resonance it can be far from the rate at that very frequency. Mass and bonds interfere, so their separate parts don't add up to the whole. A resonance here is a frequency at which one scattering channel's phase shift rises through an odd multiple of π/2, where that channel scatters as strongly as it can. It may be sharp or very broad, and is counted only if the shift goes on by at least 0.1π before it falls back. The shifts are found with the crystal's spectrum smoothed over about 0.2% of its highest frequency, so a resonance that needs a sharper feature of that spectrum, such as a flat band's edge, isn't counted. In 200 tests on coarser grids of frequencies and wavevectors, 96% gave the same result within 3%. In the others the lowest resonance moved by up to 60%, or was found on only one grid.", "The pure crystal was relaxed in each method, at 0 K and with no thermal expansion. HSE06's was relaxed in r²SCAN with the hybrid's change in the forces and stress added, as found in a supercell of 63 atoms.", "Its harmonic force constants come from moving each atom by ±0.02 Å, in r²SCAN in a supercell of 224 atoms. HSE06's and PBEsol's are those, plus the method's own difference from r²SCAN in 63 atoms. Each supercell has one k-point, away from Γ, and a cutoff of 420 eV. The dipoles' long-range part has VASP's Born charges in PBEsol, and the electronic permittivity in r²SCAN from our DFT code. It's multiplied by 1.07 in HSE06 and 0.89 in PBEsol, as fitted to their distant force constants.", "Its third- and fourth-order constants were fitted to the forces in small, randomly shaken supercells, in r²SCAN and in PBEsol. HSE06 has no fit of its own. It takes r²SCAN's, with the third order multiplied by 0.97, the ratio of the two methods' cubic forces in one shaken supercell.", "The conductivity is the lattice's alone, with three-phonon, four-phonon and natural isotope scattering, and is a mean over directions unless one is named. Relaxation times were summed over a mesh of 4,761 wavevectors, except in the three lowest branches, which our own script summed over 6,000 distinct ones that crowd towards Γ. There the three- and four-phonon rates are interpolated, with the three-phonon ones near Γ calculated on meshes two and four times as fine. For longer waves than were calculated, both are taken to fall as the square of the frequency. What the full solution of the Boltzmann equation adds to the relaxation times' result was taken from a mesh of 729 wavevectors, and the tunnelling between branches was added."], "known_error": "This method missed our pass mark against measurements at 300 K. For 11 impurities that give few free carriers, r²SCAN's added thermal resistivity is typically off by a factor of 1.6, either way, where the mark was 1.5. The worst three are off by 2.5 to 3, and the conductivity itself typically by 22%. Of 21 pairs of their samples that differ clearly, 15 are in the right order. A twelfth impurity gave no result. No oxide is in that check. It's much worse for dopants that give free carriers. For five in Si, 3C-SiC and GaN, the measured added resistivity is typically four times r²SCAN's, and can be far more, probably because the carriers' own scattering is left out. So these values aren't those of a crystal with that many free carriers. The change in the force constants is cut off beyond the nearest atoms, in every method alike. Against r²SCAN's own forces for a frozen sound wave, on ten dopants, that put the bonds' part of the scattering off by about 10% in the middle of the acoustic band, and by a typical factor of 1.5 (2.7 at worst) at the lowest frequencies tested, either way. Against published calculations of 12 defects, r²SCAN's added resistivity is within 40% for nine. For three shallow dopants it's about two to four times smaller than theirs, which we haven't explained."}, "results": {"r²SCAN": {"mean_conductivity_at_300_K_without_free_carriers_W_per_m_K": {"pure": 24.6, "1e17 per cm³": 24.6, "1e18 per cm³": 24.6, "1e19 per cm³": 24.0, "1e20 per cm³": 20.7, "1e21 per cm³": 12.8}, "defects_per_cm3_that_lower_it_by": {"a tenth": 5.2e+19, "half": "over 1e21"}, "with_1e20_defects_per_cm3": {"fall_at_300_K_percent": 16, "added_thermal_resistivity_at_300_K_m_K_per_kW": 7.7, "other_conductivities_W_per_m_K": {"across c, at 300 K": {"pure": 27.8, "with_defects": 23.2}, "along c, at 300 K": {"pure": 18.2, "with_defects": 15.8}, "at 200 K": {"pure": 43.5, "with_defects": 33.5}, "at 400 K": {"pure": 17.2, "with_defects": 15.1}, "at 600 K": {"pure": 10.6, "with_defects": 9.75}, "with boundaries that limit free paths to 20 nm, at 300 K": {"pure": 5.76, "with_defects": 4.97}, "with boundaries that limit free paths to 100 nm, at 300 K": {"pure": 10.4, "with_defects": 8.38}, "with boundaries that limit free paths to 1000 nm, at 300 K": {"pure": 17.0, "with_defects": 13.5}}, "below_which_half_of_the_heat_is_carried_by_relaxation_times_at_300_K": {"frequency_THz": {"pure": 1.7}, "free_path_nm": {"pure": 180}}, "mean_scattering_rates_of_phonons_at_300_K_per_ns": {"0.5 THz": {"by_the_defects": 0.028, "in_the_pure_crystal": 1.8}, "1 THz": {"by_the_defects": 0.48, "in_the_pure_crystal": 8.0}, "1.5 THz": {"by_the_defects": 2.4, "in_the_pure_crystal": 21}, "2 THz": {"by_the_defects": 14, "in_the_pure_crystal": 37}, "3 THz": {"by_the_defects": 54, "in_the_pure_crystal": 130}, "4 THz": {"by_the_defects": 83, "in_the_pure_crystal": 170}}}, "lowest_resonance": {"frequency_THz": 2.4}, "the_neighbours_of_the_empty_site": [{"to": "1 Ga", "distance_Å": 2.33}, {"to": "3 In", "distance_Å": 2.4}, {"to": "3 O", "distance_Å": 2.51}], "O's_neighbours_in_the_pure_crystal": [{"to": "1 Ga", "distance_Å": 1.95, "stretching_constant_eV_per_Å2": 5.6}, {"to": "3 In", "distance_Å": 2.2, "stretching_constant_eV_per_Å2": 4.2}]}, "HSE06": {"mean_conductivity_at_300_K_without_free_carriers_W_per_m_K": {"pure": 25.5, "1e17 per cm³": 25.5, "1e18 per cm³": 25.4, "1e19 per cm³": 24.9, "1e20 per cm³": 21.7, "1e21 per cm³": 13.6}, "defects_per_cm3_that_lower_it_by": {"a tenth": 5.7e+19, "half": "over 1e21"}, "with_1e20_defects_per_cm3": {"fall_at_300_K_percent": 15, "added_thermal_resistivity_at_300_K_m_K_per_kW": 6.9, "other_conductivities_W_per_m_K": {"across c, at 300 K": {"pure": 28.7, "with_defects": 24.2}, "along c, at 300 K": {"pure": 19.1, "with_defects": 16.6}, "at 200 K": {"pure": 44.8, "with_defects": 35.0}, "at 400 K": {"pure": 17.8, "with_defects": 15.7}, "at 600 K": {"pure": 11.0, "with_defects": 10.2}, "with boundaries that limit free paths to 20 nm, at 300 K": {"pure": 5.88, "with_defects": 5.11}, "with boundaries that limit free paths to 100 nm, at 300 K": {"pure": 10.7, "with_defects": 8.71}, "with boundaries that limit free paths to 1000 nm, at 300 K": {"pure": 17.4, "with_defects": 14.1}}, "below_which_half_of_the_heat_is_carried_by_relaxation_times_at_300_K": {"frequency_THz": {"pure": 1.7}, "free_path_nm": {"pure": 180}}, "mean_scattering_rates_of_phonons_at_300_K_per_ns": {"0.5 THz": {"by_the_defects": 0.026, "in_the_pure_crystal": 1.7}, "1 THz": {"by_the_defects": 0.43, "in_the_pure_crystal": 8.2}, "1.5 THz": {"by_the_defects": 2.2, "in_the_pure_crystal": 20}, "2 THz": {"by_the_defects": 9.2, "in_the_pure_crystal": 35}, "3 THz": {"by_the_defects": 61, "in_the_pure_crystal": 120}, "4 THz": {"by_the_defects": 77, "in_the_pure_crystal": 170}}}, "lowest_resonance": {"frequency_THz": 2.5}, "the_neighbours_of_the_empty_site": [{"to": "1 Ga", "distance_Å": 2.33}, {"to": "2 In", "distance_Å": 2.33}, {"to": "1 In", "distance_Å": 2.39}, {"to": "2 O", "distance_Å": 2.55}, {"to": "1 O", "distance_Å": 2.59}], "O's_neighbours_in_the_pure_crystal": [{"to": "1 Ga", "distance_Å": 1.96, "stretching_constant_eV_per_Å2": 4.9}, {"to": "3 In", "distance_Å": 2.19, "stretching_constant_eV_per_Å2": 4.0}]}, "PBEsol": {"mean_conductivity_at_300_K_without_free_carriers_W_per_m_K": {"pure": 23.3, "1e17 per cm³": 23.3, "1e18 per cm³": 23.3, "1e19 per cm³": 22.8, "1e20 per cm³": 19.6, "1e21 per cm³": 12.3}, "defects_per_cm3_that_lower_it_by": {"a tenth": 5.3e+19, "half": "over 1e21"}, "with_1e20_defects_per_cm3": {"fall_at_300_K_percent": 16, "added_thermal_resistivity_at_300_K_m_K_per_kW": 8.0, "other_conductivities_W_per_m_K": {"across c, at 300 K": {"pure": 26.2, "with_defects": 21.9}, "along c, at 300 K": {"pure": 17.5, "with_defects": 15.1}, "at 200 K": {"pure": 41.0, "with_defects": 31.7}, "at 400 K": {"pure": 16.3, "with_defects": 14.3}, "at 600 K": {"pure": 10.2, "with_defects": 9.36}, "with boundaries that limit free paths to 20 nm, at 300 K": {"pure": 5.48, "with_defects": 4.73}, "with boundaries that limit free paths to 100 nm, at 300 K": {"pure": 9.81, "with_defects": 7.94}, "with boundaries that limit free paths to 1000 nm, at 300 K": {"pure": 16.0, "with_defects": 12.9}}, "below_which_half_of_the_heat_is_carried_by_relaxation_times_at_300_K": {"frequency_THz": {"pure": 1.6}, "free_path_nm": {"pure": 190}}, "mean_scattering_rates_of_phonons_at_300_K_per_ns": {"0.5 THz": {"by_the_defects": 0.031, "in_the_pure_crystal": 1.9}, "1 THz": {"by_the_defects": 0.52, "in_the_pure_crystal": 8.4}, "1.5 THz": {"by_the_defects": 2.7, "in_the_pure_crystal": 22}, "2 THz": {"by_the_defects": 25, "in_the_pure_crystal": 40}, "3 THz": {"by_the_defects": 43, "in_the_pure_crystal": 120}, "4 THz": {"by_the_defects": 81, "in_the_pure_crystal": 190}}}, "lowest_resonance": {"frequency_THz": 2.3}, "the_neighbours_of_the_empty_site": [{"to": "2 In", "distance_Å": 2.32}, {"to": "1 Ga", "distance_Å": 2.32}, {"to": "1 In", "distance_Å": 2.38}, {"to": "2 O", "distance_Å": 2.54}, {"to": "1 O", "distance_Å": 2.58}], "O's_neighbours_in_the_pure_crystal": [{"to": "1 Ga", "distance_Å": 1.96, "stretching_constant_eV_per_Å2": 5.1}, {"to": "3 In", "distance_Å": 2.2, "stretching_constant_eV_per_Å2": 4.0}]}}, "agreement": "At 300 K, 1e20 of these defects per cm³ lower the mean conductivity by 16% in r²SCAN, 15% in HSE06 and 16% in PBEsol. So the methods agree closely on the added resistivity, whose largest value is 1.15 times the smallest. The lowest resonance is at 2.4 THz in r²SCAN, 2.5 THz in HSE06 and 2.3 THz in PBEsol.", "structure": {"host": {"cell_in_Å": {"r²SCAN": {"a": 3.317, "c": 25.809}, "HSE06": {"a": 3.313, "c": 25.837}, "PBEsol": {"a": 3.317, "c": 25.791}}, "sites_in_r²SCAN": [["Zn", "3a", 0.0, 0.0, -0.0004], ["In", "3a", 0.0, 0.0, 0.2153], ["Ga", "3a", 0.0, 0.0, 0.4313], ["O", "3a", 0.0, 0.0, 0.0973], ["O", "3a", 0.0, 0.0, 0.3548], ["O", "3a", 0.0, 0.0, 0.507], ["O", "3a", 0.0, 0.0, 0.9232]], "starting_structure": "a calculated one from the Materials Project"}, "nearby_atoms_in_r²SCAN_in_Å_from_the_empty_site_with_x_along_a_and_y_in_the_plane_of_a_and_b": [["Ga", 0.0, 0.0, -2.34], ["In", -1.79, 1.03, 1.2], ["In", 0.0, -2.07, 1.2], ["In", 1.79, 1.03, 1.2], ["O", -1.54, 0.89, -1.79], ["O", 0.0, -1.77, -1.79], ["O", 1.54, 0.89, -1.79], ["O", -1.58, -0.91, 2.07], ["O", 0.0, 1.82, 2.07], ["O", 1.58, -0.91, 2.07], ["O", 1.63, -2.88, 0.04], ["O", 1.68, 2.85, 0.04], ["O", -1.68, 2.85, 0.04], ["O", 3.31, 0.03, 0.04], ["O", -3.31, 0.03, 0.04], ["O", -1.63, -2.88, 0.04]]}, "notes": {"on all the methods": ["These values are for this defect alone, spread at random, with no clusters or precipitates. The higher concentrations may be far more than the crystal can dissolve.", "A charged defect comes with free carriers or with other defects that balance its charge, and their own scattering is left out, as is any heat that carriers conduct. For a shallow dopant, the free carriers can scatter more than the dopant does.", "The charge's pull on the ions is included only within the supercell. In 16 tests in r²SCAN, carrying it on to 11 Å by Coulomb's law typically raised the added resistivity by about 10% (from −4 to +21%), so it's probably a little low here, unless other charges screen that pull. The rates at the lowest frequencies typically rose by half, and at most nearly threefold, while some others fell. In 56 more tests it moved the lowest resonance by over 10% in about a tenth, and at most by a factor of two.", "In r²SCAN the defect has less symmetry in the small supercell than in the large one. So where HSE06 and PBEsol split neighbours or stiffnesses that are alike in r²SCAN, that's probably their small supercell's doing.", "Spin–orbit coupling is left out.", "In r²SCAN, the added resistivity at 1e20 per cm³ changes by 0.19% without the finest mesh of wavevectors, by relaxation times, and by 5.3% if the second neighbours' own force constants come from the strain alone.", "The real material's atoms are disordered, which scatters phonons strongly. This ordered model conducts much better, so a defect lowers its conductivity by a larger share.", "The pure crystal's own force constants and scattering rates were calculated once beforehand, in 1,491 core-hours, which the runs below leave out.", "VASP prints its BRMIX warning once in a charged cell's first, rough run, since that starts from neutral atoms' density. That one is harmless."]}, "run_times": ["r²SCAN relaxation in VASP, 3 runs (62 atoms): 1,055 to 1,385 s each on 16 vCPUs (AMD EPYC).", "r²SCAN force constants in VASP, 3 runs (62 atoms): 834 to 3,391 s each on 16 vCPUs (AMD EPYC).", "the change in the force constants, and the supercell's stability, 4 runs: 1 to 2 s each on 4 vCPUs (AMD EPYC, Intel Xeon).", "r²SCAN relaxation in VASP (174 atoms): 1,689 s on 32 vCPUs (Intel Xeon).", "r²SCAN force constants in VASP, 4 runs (174 atoms): 1,924 to 3,469 s each on 32 vCPUs (AMD EPYC, Intel Xeon).", "the T-matrix, and the Boltzmann equation in phono3py, 3 runs: 183 to 267 s each on 16 vCPUs (AMD EPYC, Intel Xeon).", "the scattering's phase shifts, for any resonances, 3 runs: 78 to 102 s each on 16 vCPUs (AMD EPYC).", "HSE06 relaxation in VASP (62 atoms): 1,384 s on 16 vCPUs (AMD EPYC).", "HSE06 force constants in VASP, 6 runs (62 atoms): 1,563 to 2,883 s each on 16 vCPUs (AMD EPYC, Intel Xeon).", "PBEsol relaxation in VASP (62 atoms): 211 s on 16 vCPUs (AMD EPYC).", "PBEsol force constants in VASP (62 atoms): 1,847 s on 16 vCPUs (AMD EPYC)."]}